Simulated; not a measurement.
{"formula": "RbNaPoCl6", "space_group": "P312", "property": "spin–orbit splittings at the band edges", "method": {"name": "r²SCAN with spin–orbit coupling", "program": "dft", "known_error": "In our tests on 11 semiconductors with no atom heavier than tellurium, r²SCAN's split-off energies were typically 5% under the measured ones (in Carrier and Wei, arXiv:cond-mat/0403409), while its gaps are usually too narrow, and its spin splittings have had only one test against measurement (Sakano et al., arXiv:1205.3005)."}, "notes": ["The bands, and so the gap, were made self-consistent with spin–orbit coupling, with no atom moved.", "Coordinates of k are in the reciprocal axes of the conventional cell.", "The remaining notes are on the crystal's structure and ground state.", "Nearly all the compounds of Po from which the hull is built are copies of like elements' compounds, so a missing competing phase is likelier than usual.", "Without spin–orbit coupling, the gap in r²SCAN+rVV10 of a compound of Pb, Bi or Po can be far wider than the real one, as it is in PbTe and Bi₂Te₃.", "With spin–orbit coupling a gap in r²SCAN+rVV10 is usually too narrow, so it needn't be nearer the real one than the gap without."], "values": {"r²SCAN_gap_without_the_coupling_eV": 4.07, "r²SCAN_gap_with_the_coupling_eV": 2.74, "valence_top_at": "near k = (0.11, 0.11, 0.49)", "conduction_bottom_at": "near k = (0.33, 0.33, 0.24)", "valence_spin_splitting_meV": 13, "conduction_spin_splitting_meV": 160}, "structure": {"cell": {"a": 7.021, "c": 6.884}, "sites": [["Rb", "1a", 0, 0, 0], ["Na", "1d", "1/3", "2/3", 0.5], ["Po", "1f", "2/3", "1/3", 0.5], ["Cl", "6l", 0.3792, 0.0165, 0.7203]], "relaxed_in": "r²SCAN+rVV10", "starting_structure": "a guess, made by putting other elements into another crystal's structure, with its cell estimated from like compounds, by learned potentials and a fit to DFT's volumes"}, "ground_state": {"method": "r²SCAN+rVV10", "program": "dft", "energy_above_hull_meV_per_atom": 28, "magnetic_order": "none"}, "notes_on_the_results": {"notes": ["Without the coupling, neither edge is a threefold level that lies clear of the other bands, so no split-off energy is given.", "Spins at the valence edge: the band's two branches lie 13 meV apart. The edge is a valley away from the k-points at which time reversal makes them meet, so it has no linear coefficient.", "Spins at the conduction edge: the band's two branches lie 164 meV apart, with their spins along [0 0 1]. The edge is a valley away from the k-points at which time reversal makes them meet, so it has no linear coefficient. Of such points the band comes nearest to the edge at A, 70 meV higher, near which its branches part by 2αk, with α of 0.19 eV Å along [0 0 1] and 0.13 across it."]}, "run_times": {"this_property": ["r²SCAN single point, 2 runs (9 atoms): 16 s (4×4×4 k-mesh) and 17 s (150 k-points) on 4 vCPUs (Intel Xeon).", "r²SCAN single point with band energies, 3 runs (9 atoms, 4×4×4 k-mesh): from 20 s (bands at 6 k-points) to 51 s (bands at 35 k-points) on 4 vCPUs (Intel Xeon), summing to 1.8 min.", "r²SCAN+SOC single point with band energies (9 atoms, 4×4×4 k-mesh, with a search for the band edges over many further k-points): 88 s on 16 vCPUs (AMD EPYC).", "Together these used 33 vCPU-minutes."]}}